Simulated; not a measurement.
{"formula": "Ag2CdZn3Ga2S8", "space_group": "P1", "property": "point defect", "of": {"defect": "Ag vacancy", "site": ["Ag", "1a", 0, 0, 0]}, "method": {"name": "HSE06 supercell at one k-point, with the atoms held where r²SCAN left them after a search in PBEsol, and corrected for its size", "program": "VASP 6.6.1, with our DFT code for the band gap and the permittivities, and pydefect 0.10.1 for the correction", "known_error": "This sort of defect wasn't checked systematically, but donors' levels deeper than 0.1 eV were 0.3 eV from measured ones on average, and anion vacancies' 0.5 eV; it binds localised holes less deeply than our study in r²SCAN, by up to 2 eV in the widest gaps."}, "notes": ["Charges from +1 to −1 were calculated, in a supercell of 64 atoms whose images lie 12.2 Å apart. There, at one mean-value k-point, away from Γ, VASP relaxed nine defect structures with PBEsol, and then, with r²SCAN, the best at each charge that the defect held. A relaxation stops, often at its first step in the second functional, once it is predicted to gain under 4 meV more in the first or 8 meV in the second, and that gain is counted. One that runs out of steps may have up to 50 meV left. The size correction (after Kumagai and Oba) uses a static permittivity of 8.6 to 9.0 by axis. Of two sites it is on the one that is lowest at a charge of −1, by 0.02 eV in PBEsol. Its other charges were started only there, and on another site its levels may differ.", "Only the nearest neighbours are listed, so longer bonds may be left out.", "The remaining notes are on the crystal's structure and ground state.", "r²SCAN puts Cu's and Ag's filled d levels too high, so such a compound's gap is typically 0.6 to 1.1 eV too narrow, and can close."], "caution": "Some of these results are doubtful; see the notes after them.", "values": {"host_band_gap_eV": 2.66, "stable_charges": null, "transition_levels": [{"charges": "+1/-1", "above_valence_band_eV": null, "below_conduction_band_eV": null}]}, "structure": {"cell": {"a": 6.421, "b": 6.683, "c": 7.917, "alpha": 90.15, "beta": 90.03, "gamma": 89.86}, "sites": [["Ag", "1a", 0, 0, 0], ["Ag", "1a", 0.4882, 0.3203, 0.515], ["Cd", "1a", 0.9903, 0.4999, 0.2605], ["Zn", "1a", 0.4889, 0.8412, 0.2557], ["Zn", "1a", 0.4868, 0.833, 0.7584], ["Zn", "1a", 0.9888, 0.4995, 0.7581], ["Ga", "1a", 0.4896, 0.3445, 1.0032], ["Ga", "1a", 0.985, 0.9879, 0.5137], ["S", "1a", 0.3424, 0.9647, 0.5087], ["S", "1a", 0.3532, 0.5067, 0.775], ["S", "1a", 0.3851, 0.5047, 0.2431], ["S", "1a", 0.3915, 0.0129, 0.0058], ["S", "1a", 0.8438, 0.3524, 0.9934], ["S", "1a", 0.8523, 0.8547, 0.2726], ["S", "1a", 0.8528, 0.823, 0.7412], ["S", "1a", 0.8839, 0.3138, 0.5241]], "relaxed_in": "r²SCAN", "starting_structure": "a calculated one from the Materials Project"}, "ground_state": {"method": "r²SCAN", "program": "our DFT code", "energy_above_hull_meV_per_atom": 8, "magnetic_order": "none"}, "notes_on_the_results": {"notes": ["VASP then ran HSE06 on three of the defect's structures and on the perfect cell, with the atoms held. Those are the states that were stable in r²SCAN or might become so, and the hybrid hasn't tested any other charge. The valence-band top is the perfect cell's highest level, moved by r²SCAN's step from its k-point to the true top, and the gap of 2.7 eV is HSE06's by our DFT code.", "As the Fermi level rises through the gap, the defect's charge seems to go from +1 to −1. (+1/−1) isn't settled: at a charge of 0, the study in r²SCAN, with self-interaction taken out, traps its hole, and the hybrid binds it less than that study does, and by under 0.6 eV if at all, on a structure from that study. Whatever that state's energy, the charges +1 and −1 cross 0.14 eV above the valence-band top and 2.52 eV below the conduction-band bottom, so the acceptor level is at least that deep. The charge of +1 may not be stable at all, since the state at a charge of 0 may lie lower.", "Counting from the valence-band top, the study from r²SCAN's energies, in the same gap, has (0/−1) at 0.30 eV. That study's energy at a charge of 0 isn't plain r²SCAN's, whose self-interaction tends to spread a carrier. The trapped hole's energy is taken from its orbital, as calculated in the same structure without that carrier.", "At a charge of −1, its 4 nearest S (at first 2.52 to 2.56 Å away) move about 0.15 Å inwards. At a charge of +1, one S atom nearby moves 1.1 Å towards the site, and then has 1 S at 2.12 Å and 1 Ga at 2.43 Å, while one other S atom moves 0.8 Å towards the site.", "With self-interaction taken out, the study in r²SCAN traps a hole 0.30 eV from the valence-band top, at a charge of 0. Methods can differ by half an eV or more on such a carrier, even on one structure.", "These further numbers aren't settled. A state at a charge of 0 isn't counted, since a carrier is bound less than in r²SCAN with its self-interaction taken out. If it is counted, then by HSE06's own states, at +1, 0 and −1, the metastable (0/−1) lies 0.01 eV above the valence-band top. The energy of so spread a hole depends on the cell. At its one k-point, the perfect crystal's highest filled level lies 0.10 eV below the valence-band top, and the hole gains up to 0.10 eV by exchange with itself.", "No starting structure put a second hole into the first one's distortion, so a state with two may lie lower than any here, which would deepen its level or add one.", "HSE06 often makes so wide a gap too narrow, by a few tenths of an eV or, in the widest, by over 2 eV, so levels may lie further from one edge or both than is given, and one just inside the true gap may be missed."]}, "run_times": {"this_property": ["Our DFT code, r²SCAN single point (16 atoms, 36 k-points): 23 s on 4 vCPUs (AMD EPYC).", "Our DFT code, HSE06 single point with band energies (16 atoms, 36 k-points, bands at 1 k-point): 5.1 min on 16 vCPUs (AMD EPYC).", "Our DFT code, r²SCAN single point with band energies (16 atoms, 60 k-points, bands at 4 k-points): 17 s on 16 vCPUs (AMD EPYC).", "Our DFT code, r²SCAN DFPT Γ-point phonons, permittivity and Born charges with their ground state (16 atoms, 48 k-points, further k-points of its own for the field's response): 3.4 min on 16 vCPUs (AMD EPYC).", "pydefect, finite-size charge corrections, 16 runs: 2 to 3 s each on 4 vCPUs (AMD EPYC), summing to 40 s.", "Its runs, timed or not, include those on the perfect crystal, and the semilocal search for the defect's structures."]}}